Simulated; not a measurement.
{"formula": "Ta2MnPt9", "space_group": "P4/mmm", "property": "Bader charges", "method": {"name": "r²SCAN, with Bader's analysis of the density", "program": "our DFT code", "known_error": "In our tests on over 100 crystals, our DFT code's and VASP's mean charges of an element differed by 0.01 e in the median, and by about 0.3 e at most, in perchlorates, where our DFT code's match a calculation with all the electrons."}, "notes": ["Sites are numbered by element in the order of the structure's list, and are given only where an element's atoms differ by 0.05 e or more.", "A Bader charge is not an oxidation state: in a salt it's usually smaller, and in an alloy it also counts how the atoms share the space.", "Our own script averages the atoms' charges, and gives any maximum of the density on a bond between two like atoms of a non-metal or metalloid to those atoms.", "Electrons between the atoms, as in an electride, count as an atom's unless the density has a maximum there.", "The values leave out spin–orbit coupling.", "The remaining notes are on the crystal's structure and ground state.", "r²SCAN can give a metal moments that are too large, or that the real one lacks, and can choose the wrong order."], "values": {"mean_charges_e": {"Ta": 1.87, "Mn": 1.09, "Pt": -0.54}, "charges_of_unlike_sites_e": {"Pt1": -0.47, "Pt2": -0.56, "Pt3": -0.57, "Pt4": -0.52}, "mean_basin_volumes_Å3": {"Ta": 11.6, "Mn": 10.2, "Pt": 16.9}}, "structure": {"cell": {"a": 3.964, "c": 11.829}, "sites": [["Ta", "2g", 0, 0, 0.3254], ["Mn", "1a", 0, 0, 0], ["Pt", "1c", 0.5, 0.5, 0], ["Pt", "2e", 0, 0.5, 0.5], ["Pt", "2h", 0.5, 0.5, 0.3357], ["Pt", "4i", 0, 0.5, 0.1704]], "relaxed_in": "r²SCAN", "starting_structure": "a calculated one from the Alexandria database"}, "ground_state": {"method": "r²SCAN", "program": "our DFT code", "energy_above_hull_meV_per_atom": 26, "magnetic_order": "antiferromagnetic"}, "run_times": {"this_property": ["Our DFT code, r²SCAN single point with Bader charges (24 atoms, 280 k-points, spin-polarised): 1.9 min on 16 vCPUs (Intel Xeon)."]}}